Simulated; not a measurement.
{"film": "amorphous InGaZnO₄ of low density (4.75 g/cm³)", "defect": "one H in an oxygen vacancy", "method": "Plane-wave PAW DFT in VASP 6.6.1, with the potentials In_d, Ga_d_GW, Zn, O and H, at 450 eV, in a periodic amorphous cell of about 72 metal atoms, made self-consistent at the one k-point (¼, ¼, ¼). Each run begins with a rough one in PBEsol, which in a charged cell gives a BRMIX warning, as it starts from neutral atoms. Every run is a single point at a structure that r²SCAN relaxed in our DFT code, in a cell that a learned potential had quenched. A defect's structure is a minimum from a search about one site. It needn't be the lowest there, nor its charge the stable one. The cell has one defect for about 100 O, and a uniform background cancels any charge. Its O are matched to the perfect film's by the least movement, which also names any vacant site, and a distance from the defect is from the nearest of that site and its H. r²SCAN and LAK are meta-GGAs, and HSE06 is a screened hybrid. A shift is a core electron's binding energy, as XPS sees it, less its element's mean in the perfect cell. An initial-state shift has no hole, and is that of the depth of r²SCAN's 1s level, for the metals too. A shift with the hole comes from the cost in total energy of taking an electron from one atom's O 1s, In 3d, Ga 2p or Zn 2p shell and out of the cell, while the valence electrons relax, without spin, and the atoms and the other core electrons are held. That cost less the 1s level's depth is set against its mean over eight O, or two atoms of that metal, drawn at random from the perfect cell, and the difference is added to the initial-state shift. A defect's cell is aligned with the perfect one on the levels of the half of the atoms that lie furthest from the defect. The atoms described are any hydroxyl's O, the nearest metal to any H on metal and, where electrons are trapped, the nearby metal or pair of metals whose spheres gain most s electrons in r²SCAN. Beside an H, those must also match the metals that hold the electrons in our DFT code. If that leaves no O or no metal, the most changed one is added, which is that within 4 Å whose 1s level the defect moves most, up or down. In, Ga and Zn count as bonded to O within 2.65, 2.35 and 2.5 Å, and to H within 2.45, 2.2 and 2.25, and H to O within 1.3.", "film's_making": "The film is modelled by 8 cubic, periodic and stoichiometric cells of 168 atoms, with no surface and no hydrogen of their own. A learned potential cooled each from a melt, at 10 K/ps from 1,900 to 700 K, in a swollen box that it then released, which left it less dense, with wider voids. r²SCAN relaxed the cells to zero pressure, though a cube keeps a shear stress of about 1 GPa, and aged them: it put a vacancy (neutral, and +2) or a proton at each O, or a hydride beside each metal atom, relaxed, undid that and relaxed again, and kept any form that was over 0.04 eV lower with no O–O or metal–metal bond. A wider search can still find lower ones. A sputtered or ALD film isn't made so, and its structure may differ.", "known_errors": "An initial-state shift can have the wrong sign beside a defect: in our first 450 or so defects, r²SCAN's hole added 0.4 to 1.0 eV at a hydroxyl, and took 0.3 to 1.0 eV from a metal with trapped electrons, 0.2 ± 0.1 from a hydride's metal and 0.1 ± 0.2 from an O beside a vacancy. Beside a charged defect that was alone, with no free carriers, the shifts would be roughly 0.2 eV higher for each positive charge and lower for each negative one, which can be 100% of them, and that isn't added. The few drawn atoms leave the zero of the shifts with a hole unsure by about 0.04 eV, or 8% of a shift of 0.5 eV. In five defects' cells, a cutoff of 600 eV or four k-points moved r²SCAN's shifts by at most 0.01 eV, or 2% of their mean size. Between gases, such shifts were within about 5% of those of PySCF with all electrons, though each metal had only two or three gases. No larger cell was tried, and no second code has repeated a film.", "lab_check": "Against hydroxyls' measured O 1s shifts in eight crystalline hydroxides and oxyhydroxides, r²SCAN's were 14% (0.16 eV) off on average, mostly too small, which passes our bar of 25%. LAK's and HSE06's were 12% off. In amorphous InGaZnO₄, ZnGa₂O₄ and ZnAl₂O₄, seven separations of O 1s from a metal's line, less the same in that metal's own oxide, were 92% (0.23 eV) off in r²SCAN, which misses that bar, though the sources themselves scatter by 0.1 to 0.3 eV. The shifts of metal–metal bonds in GaSe and InSe had the right sign and were 33% too small, but are too few for a test. No shift at a vacancy or a hydride was checked.", "series": "XPS shifts: single H atoms in oxygen vacancies in amorphous InGaZnO₄ of low density (4.75 g/cm³)", "cell": {"name": "cell 2, site 135", "atoms_with_no_defect": "In24 Ga24 Zn24 O96", "side_Å": 13.91, "film's_density_g/cm³": 4.75}, "charge": "−1", "hydrogen_is": "H on metal", "metals_about_the_vacant_site_in_the_perfect_film": "GaZn2", "atoms_within_4_Å_of_the_defect_or_described_below,_by_their_numbers_in_this_cell,_xyz_in_Å": "the vacant site: 0.28 0.16 0.26; H 167: 0.00 0.00 0.00; Ga 38: -0.12 0.44 -1.51; Zn 59: -1.67 -0.01 1.49; Zn 55: 2.57 1.51 0.94; O 75: -1.60 -0.41 -2.27; O 79: 1.33 2.79 0.22; O 120: -2.65 -1.14 0.45; O 99: 1.48 0.85 -2.40; O 80: -0.59 2.25 -1.86; O 138: -1.72 1.96 1.63; In 9: -0.76 3.05 0.10; O 88: 2.81 0.23 2.43; Ga 47: -2.63 -1.70 -1.31; O 147: 3.61 0.51 -0.36; O 90: -1.38 -0.20 3.33; In 22: 0.10 -3.77 0.86; Ga 37: 3.31 0.86 -2.14; Ga 25: 1.02 2.69 -2.75", "about_this_form": ["Its H is bonded as at charge +1, and metals nearby trap the two further electrons. Except in Ga-rich films with no In, such forms nearly always lie over their site's form at +1 in HSE06, even with the Fermi level at the conduction edge."], "atoms": [{"line": "O 1s of atom 120", "is": "the most changed O within 4 Å", "neighbours_(and_how_many_O_each_metal_has)": "Zn at 1.82 Å (3 O), Ga at 1.84 Å (4 O), Zn at 1.94 Å (4 O)", "from_the_defect_Å": 2.92, "in_the_perfect_film": "Ga at 1.91 Å (4 O), Zn at 2.00 Å (4 O), Zn at 2.00 Å (4 O), In at 2.14 Å (5 O)", "moved_from_there_Å": 0.31, "initial-state_shift_in_r²SCAN_eV": -0.2, "of_which_the_change_from_the_perfect_film_eV": -0.95, "shift_with_the_hole_eV": {"r²SCAN": -0.09, "LAK": -0.12, "HSE06": -0.13}}, {"line": "Ga 2p of atom 38", "is": "the nearest metal to an H on metal", "neighbours": "O at 1.87, 1.87 and 1.90 Å; H at 1.58 Å; nearest metal Ga at 2.81 Å", "from_the_defect_Å": 1.58, "in_the_perfect_film": "O at 1.80, 1.86, 1.89 and 1.90 Å; nearest metal Ga at 2.79 Å", "moved_from_there_Å": 0.12, "initial-state_shift_in_r²SCAN_eV": 0.73, "of_which_the_change_from_the_perfect_film_eV": 0.34, "shift_with_the_hole_eV": {"r²SCAN": 0.61, "LAK": 0.6, "HSE06": 0.65}}, {"line": "In 3d of atom 22", "is": "a metal with a share of the trapped electrons", "neighbours": "O at 2.15 and 2.28 Å; nearest metal In at 3.42 Å", "from_the_defect_Å": 3.87, "in_the_perfect_film": "O at 2.05, 2.08, 2.14, 2.15 and 2.37 Å; nearest metal Ga at 3.08 Å", "moved_from_there_Å": 2.7, "s_electrons_gained_in_r²SCAN": 0.4, "initial-state_shift_in_r²SCAN_eV": -0.15, "of_which_the_change_from_the_perfect_film_eV": -0.56, "shift_with_the_hole_eV": {"r²SCAN": -0.33, "LAK": -0.28, "HSE06": -0.33}}], "other_atoms_within_4_Å": {"columns": "the atom (and its neighbours), its distance from the defect in Å, its initial-state shift in r²SCAN, and the change in that from the perfect film, in eV", "rows": ["Zn 59 (3 O and 1 H, was 4 O) 2.24 0.38 0.53", "Zn 55 (4 O) 2.75 -0.01 0.45", "O 75 (Ga2Zn) 2.81 0.71 -0.53", "O 79 (InZn2) 2.84 -0.14 0.40", "O 99 (Ga3) 2.95 0.42 0.08", "O 80 (InGa2) 2.98 0.33 0.20", "O 138 (InZn3) 3.02 0.36 0.33", "In 9 (5 O) 3.08 0.30 0.22", "O 88 (InGaZn2) 3.34 0.21 0.00", "Ga 47 (4 O) 3.39 -0.19 -0.85", "O 147 (InGaZn) 3.41 -0.37 0.12", "O 90 (GaZn2) 3.50 -0.35 0.05", "Ga 37 (4 O) 3.93 -0.44 0.10", "Ga 25 (4 O) 3.98 0.38 0.16"]}, "initial-state_shifts_in_r²SCAN_of_the_cell's_95_O": {"mean_change_from_the_perfect_film_of_the_9_within_4_Å_eV": -0.03, "greatest_eV": {"here": 1.48, "at_the_same_sites_in_the_perfect_film": 1.26}, "number_over_+0.8_eV": {"here": 1, "at_the_same_sites_in_the_perfect_film": 3}}, "rough_addition_to_the_shifts_beside_the_defect_if_it_were_alone,_with_no_background_or_free_carriers,_as_a_point_charge_in_the_film's_calculated_static_permittivity_eV": -0.3, "mean_seconds_for_one_hole_on_16_vCPUs,_with_the_last_two_starting_from_r²SCAN's_orbitals": {"the start in PBEsol": 253, "r²SCAN": 410, "LAK": 472, "HSE06": 2297}, "run_times": ["r²SCAN ground state, with core levels and field gradients, in VASP, 2 runs (168 atoms): 542 to 1,083 s each on 16 vCPUs (AMD EPYC, Intel Xeon).", "single points with a core hole in r²SCAN, then LAK, then HSE06, in VASP, 3 runs (168 atoms): 3,354 to 3,553 s each on 16 vCPUs (AMD EPYC, Intel Xeon).", "LAK ground state, with core levels and field gradients, in VASP (168 atoms): 1,108 s on 16 vCPUs (AMD EPYC).", "HSE06 ground state, with core levels and field gradients, in VASP (168 atoms): 2,198 s on 16 vCPUs (AMD EPYC)."]}